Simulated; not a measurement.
{"formula": "AgIn5", "space_group": "Cmmm", "property": "Bader charges", "method": {"name": "r²SCAN, with Bader's analysis of the density", "program": "our DFT code", "known_error": "In our tests on over 100 crystals, our DFT code's and VASP's mean charges of an element differed by 0.01 e in the median, and by about 0.3 e at most, in perchlorates, where our DFT code's match a calculation with all the electrons."}, "notes": ["A Bader charge is not an oxidation state: in a salt it's usually smaller, and in an alloy it also counts how the atoms share the space.", "Our own script averages the atoms' charges, and gives any maximum of the density on a bond between two like atoms of a non-metal or metalloid to those atoms.", "Electrons between the atoms, as in an electride, count as an atom's unless the density has a maximum there."], "caution": "The crystal's structure or ground state is in some doubt; see the notes after the results.", "structure": {"cell": {"a": 4.609, "b": 13.727, "c": 4.595}, "sites": [["Ag", "2a", 0, 0, 0], ["In", "2c", 0.5, 0, 0.5], ["In", "4i", 0, 0.3398, 0], ["In", "4j", 0, 0.161, 0.5]], "relaxed_in": "r²SCAN", "starting_structure": "a calculated one from the Alexandria database"}, "values": {"mean_charges_e": {"Ag": -0.25, "In": 0.05}, "mean_basin_volumes_Å3": {"Ag": 22.4, "In": 24.6}}, "ground_state": {"method": "r²SCAN", "program": "our DFT code", "energy_above_hull_meV_per_atom": 71, "magnetic_order": "none"}, "notes_on_the_results": {"notes": ["The remaining notes are on the crystal's structure and ground state.", "Another structure of this formula, one from Alexandria in space group P4/mmm, lies 23 meV per atom below the crystal."]}, "run_times": {"this_property": ["Our DFT code, r²SCAN single point with Bader charges (6 atoms, 648 k-points): 26 s on 4 vCPUs (Intel Xeon)."]}}